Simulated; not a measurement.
{"formula": "Sr2CaZn6", "space_group": "P6/mmm", "property": "relaxed structure and formation energy", "method": {"name": "r²SCAN", "program": "our DFT code", "known_error": "On alloys and other crystals with few anions or none in our tests, it missed measured formation enthalpies by 0.05 eV per atom and volumes by 1.5% on average. Its competing phases and elements may have used any of our builds. Put on one zero, their energies agreed within 0.13 meV per atom in nine of ten, but about one magnetic run in fifty ended in another state."}, "notes": ["A learned potential took the relaxation's first steps, and DFT finished it. No distortion of lower symmetry was looked for, except any that an order of spins or orbitals brings, so the crystal may be unstable against one.", "The hull is built from a list of measured and predicted phases of these elements, in the same method. Most of those were relaxed by a learned potential and then loosely by DFT, which in a few left the potential's cell as it was.", "The states at the Fermi level are averaged over about 0.1 eV.", "The formation energy is relative to fcc Sr (ferromagnetic in r²SCAN, unlike the real metal; the moments lower that metal by about 8 meV per Sr atom), fcc Ca and hcp Zn.", "Our list of phases has no other structure of this formula, so none was compared."], "values": {"formation_energy_eV_per_atom": -0.251, "energy_above_hull_meV_per_atom": 18, "cohesive_energy_eV_per_atom": 1.86, "band_gap_eV": 0.0, "states_at_fermi_level_per_eV_per_atom": 0.67, "unenhanced_sommerfeld_coefficient_mJ_per_K2_per_mol_of_atoms": 1.58, "density_g_per_cm3": 4.67, "volume_Å3_per_atom": 23.99, "magnetic_order": "none", "dimensions_of_bonding": 3, "is_polar": false, "nearest_neighbours_Å": {"Zn–Zn": 2.54, "Ca–Zn": 3.29, "Sr–Zn": 3.33}, "neighbours": {"Sr": "12 Zn at 3.33 Å", "Ca": "12 Zn at 3.29 Å", "Zn": "3 Zn (2 at 2.54 and 1 at 2.63 Å), 2 Ca at 3.29 Å and 4 Sr at 3.33 Å"}, "lowest_mixture_of_other_formulas": [{"formula": "SrZn2", "space_group": "Imma", "share_of_atoms": 0.667, "formation_energy_eV_per_atom": -0.246, "structure_is_from": "the Materials Project"}, {"formula": "CaZn2", "space_group": "Imma", "share_of_atoms": 0.333, "formation_energy_eV_per_atom": -0.318, "structure_is_from": "the Materials Project"}], "energy_above_that_mixture_meV_per_atom": 18}, "structure": {"cell": {"a": 7.702, "c": 4.202}, "sites": [["Sr", "2c", "1/3", "2/3", 0], ["Ca", "1a", 0, 0, 0], ["Zn", "6k", 0.3293, 0, 0.5]], "relaxed_in": "r²SCAN", "before_relaxation": {"source": "a calculated one from the Alexandria database", "space_group": "P6/mmm", "cell": {"a": 7.959, "c": 3.975}, "sites": [["Sr", "2c", "1/3", "2/3", 0], ["Ca", "1a", 0, 0, 0], ["Zn", "6k", 0.3282, 0, 0.5]]}}, "repeats": [{"of": "relaxation and ground state", "report": ["VASP relaxed Sr₂CaZn₆ again in r²SCAN, from our DFT code's structure but with its own starting spins, with VASP's own PAW files and energies of the elements. Our DFT code's values are in brackets.", "It has space group P6/mmm, with a = 7.683 Å (7.702 Å), c = 4.239 Å (4.202 Å), and no atom shifted by more than 0.002 Å within the cell.", "Formation energy: −0.261 eV per atom (−0.251).", "Volume: 24.07 Å³ per atom (23.99).", "Gap: 0.00 eV (0.00)."], "run_times": {"this_calculation": ["The learned potential PET-OMat, finite-difference Hessian to precondition DFT's relaxation, 2 runs (9 atoms): 9 to 11 s each on 4 vCPUs (AMD EPYC)."]}}], "notes_on_the_results": {"notes": ["The relaxed crystal is itself among the listed phases, one from Alexandria.", "No lower state came from starting with parallel spins."]}, "run_times": {"relaxation_and_ground_state": ["The learned potential PET-MAD, first guess at the structure, which DFT may not use (9 atoms): 11 s on 4 vCPUs (AMD EPYC).", "Our DFT code, r²SCAN single point, 5 runs (9 atoms): from 6 s (225 k-points, light settings) to 12 s (54 k-points, spin-polarised) on 4 vCPUs (AMD EPYC), summing to 46 s.", "Our DFT code, r²SCAN relaxation (9 atoms, 225 k-points, 4 steps): 11 s on 4 vCPUs (AMD EPYC).", "Our DFT code, r²SCAN single point with band energies (9 atoms, 250 k-points, bands at 120 k-points): 8 s on 16 vCPUs (AMD EPYC).", "Together these used 6.7 vCPU-minutes."]}}